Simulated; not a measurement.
{"formula": "ThVO4Cl", "space_group": "C2/m", "property": "orbital make-up of the electronic states", "method": {"name": "r²SCAN, with Löwdin's projections of the states", "program": "our DFT code", "known_error": "In our tests on 61 crystals, our DFT code and VASP agreed within 0.05 eV on a centre and 1 point on a share nine times in ten, but another choice of orbitals often changes a share by 10 to 60% of itself, and typically moves a centre by 0.1 eV, or by 0.3 for an early metal's d and 0.7 for a metal's p."}, "notes": ["Our DFT code projects the states on free atoms' orbitals, made orthogonal by Löwdin's method, and our own script averages over energy, so counts and shares are approximate.", "A shell's centre is the mean energy of the middle 80% of its filled states, over all its element's atoms, and its marks are the means around their 10% and 90% points. Its count includes its share of the bonds, so a formally empty shell has one too.", "What a shell has below the lowest energy that is counted, as in the 2s bands of N, O and F, is left out, so its count can be short.", "Energies are from the valence-band top, and states are counted down to −12 eV. A shell may have gaps between its marks, so its centre is a mean and needn't be a level. Weight in a distant band can pull a mark far out, and the centre too.", "The shares of the highest filled and the lowest empty state are means over any states that are degenerate with them. Those within 0.3 eV can differ, since a flatter band nearby can outweigh that state.", "In reality the 5f states of Th are much changed by spin–orbit coupling and by correlation, which are left out, so their figures are only a rough guide.", "The rest of the states lies in shells that aren't named, such as most elements' outer s, or in no orbital, as between the atoms. Most metals' empty p shells aren't projected on, so their neighbours' counts and shares take in part of that weight.", "The d shell of Th is wide enough to take in part of the neighbours' states, so its weight in the filled states can be too high.", "The f shell of Th is empty in the free atom, so its count is mixed in from other states, and its weight in the filled states depends much on the projection.", "r²SCAN puts the empty f levels of Th too low, so their share of the lowest empty states can be too high.", "These states are calculated without spin–orbit coupling, which would split Th 5f and Th 6d.", "The remaining notes are on the crystal's structure and ground state.", "In our tests on thirteen oxides of pentavalent V, the gap in r²SCAN was from 13% narrower than the measured one to 30% wider, and more often wider."], "values": {"filled_shells": {"Th 6d": {"electrons_per_atom": 1.3, "centre_eV": -3.09, "lower_mark_eV": -4.3, "upper_mark_eV": -1.3}, "Th 5f": {"electrons_per_atom": 0.6, "centre_eV": -2.05, "lower_mark_eV": -3.7, "upper_mark_eV": -0.7}, "V 3d": {"electrons_per_atom": 2.9, "centre_eV": -3.45, "lower_mark_eV": -4.3, "upper_mark_eV": -2.2}, "O 2p": {"electrons_per_atom": 4.7, "centre_eV": -2.42, "lower_mark_eV": -4.1, "upper_mark_eV": -0.8}, "Cl 3p": {"electrons_per_atom": 5.4, "centre_eV": -0.97, "lower_mark_eV": -2.5, "upper_mark_eV": -0.3}}, "shares_within_0.3_eV_of_the_valence_band_top_percent": {"Cl 3p": 73, "O 2p": 21, "Th 5f": 2, "Th 6d": 2, "V 3d": 1, "the rest": 2}, "shares_within_0.3_eV_of_the_conduction_band_bottom_percent": {"V 3d": 65, "O 2p": 18, "Th 5f": 7, "Th 6d": 6, "the rest": 3}, "shares_of_the_highest_filled_state_percent": {"Cl 3p": 89, "O 2p": 4, "Th 5f": 3, "Th 6d": 2, "V 3d": 1, "the rest": 2}, "shares_of_the_lowest_empty_state_percent": {"V 3d": 65, "Th 6d": 17, "O 2p": 13, "Cl 3p": 2, "Th 5f": 2, "the rest": 1}}, "structure": {"cell": {"a": 10.284, "b": 7.24, "c": 6.82, "beta": 105.59}, "sites": [["Th", "4i", 0.2347, 0, 0.1298], ["V", "4i", 0.3629, 0, 0.7306], ["O", "4i", 0.286, 0, 0.4799], ["O", "4i", 0.4688, 0, 0.2276], ["O", "8j", 0.1907, 0.3181, 0.1423], ["Cl", "4i", 0.0171, 0, 0.7642]], "relaxed_in": "r²SCAN", "starting_structure": "a calculated one from the Alexandria database"}, "ground_state": {"method": "r²SCAN", "program": "our DFT code", "energy_above_hull_meV_per_atom": 0, "magnetic_order": "none"}, "run_times": {"this_property": ["Our DFT code, r²SCAN single point with density of states (14 atoms, 100 k-points, 900-point k-mesh for the density of states): 48 s on 16 vCPUs (Intel Xeon)."]}}